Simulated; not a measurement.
{"formula": "C6H14N2O2Si", "space_group": "P-1", "property": "Bader charges", "method": {"name": "r²SCAN+rVV10, with Bader's analysis of the density", "program": "our DFT code", "known_error": "In our tests on over 100 crystals, our DFT code's and VASP's mean charges of an element differed by 0.01 e in the median, and by about 0.3 e at most, in perchlorates, where our DFT code's match a calculation with all the electrons."}, "notes": ["Sites are numbered by element in the order of the structure's list, and are given only where an element's atoms differ by 0.05 e or more.", "A Bader charge is not an oxidation state: in a salt it's usually smaller, and in an alloy it also counts how the atoms share the space.", "Our own script averages the atoms' charges, and gives any maximum of the density on a bond between two like atoms of a non-metal or metalloid to those atoms.", "The remaining notes are on the crystal's structure and ground state.", "In a crystal of molecules, the gap in r²SCAN+rVV10 was typically 35 to 45% narrower than by G₀W₀ in our tests."], "structure": {"cell": {"a": 6.889, "b": 7.248, "c": 10.456, "alpha": 90.79, "beta": 83.31, "gamma": 63.66}, "sites": [["N", "2i", 0.0713, 0.2193, 0.3862], ["N", "2i", 0.3146, 0.3447, 0.0206], ["H", "2i", -0.0343, 0.7649, 0.0493], ["H", "2i", 0.0768, 0.3202, 0.6854], ["H", "2i", 0.1366, 0.0593, 0.6612], ["H", "2i", 0.1929, 0.7263, 0.1272], ["H", "2i", 0.1858, 0.5833, 0.7748], ["H", "2i", 0.1649, 0.8359, 0.9749], ["H", "2i", 0.2706, 0.7859, 0.3959], ["H", "2i", 0.2638, 0.0158, 0.1342], ["H", "2i", 0.2991, 0.5318, 0.3993], ["H", "2i", 0.3144, 0.1491, 0.5779], ["H", "2i", 0.3175, 0.6582, 0.5415], ["H", "2i", 0.403, 0.3329, 0.7851], ["H", "2i", 0.445, 0.5566, 0.8014], ["H", "2i", 0.4027, 0.9558, 0.8287], ["Si", "2i", 0.3564, 0.1353, 0.1972], ["C", "2i", 0.0059, 0.2392, 0.5074], ["C", "2i", 0.1406, 0.7228, 0.0333], ["C", "2i", 0.1447, 0.1894, 0.613], ["C", "2i", 0.2351, 0.6795, 0.4562], ["C", "2i", 0.262, 0.5133, 0.9654], ["C", "2i", 0.328, 0.4936, 0.8231], ["O", "2i", 0.2416, 0.3795, 0.1576], ["O", "2i", 0.3043, 0.1422, 0.3568]], "relaxed_in": "r²SCAN+rVV10", "starting_structure": "a measured one from the Crystallography Open Database"}, "values": {"mean_charges_e": {"N": -0.74, "H": -0.05, "Si": 3.05, "C": 0.21, "O": -1.05}, "charges_of_unlike_sites_e": {"H1": 0.07, "H2": 0.06, "H3": 0.05, "H4": 0.05, "H5": 0.08, "H6": 0.04, "H7": 0.05, "H8": -0.69, "H9": 0.05, "H10": 0.07, "H11": 0.04, "H12": 0.03, "H13": 0.05, "H14": -0.69, "C1": 0.69, "C2": -0.03, "C3": -0.04, "C4": -0.02, "C5": 0.7, "C6": -0.03}, "mean_basin_volumes_Å3": {"N": 14.8, "H": 7.6, "Si": 4.3, "C": 9.4, "O": 15.3}}, "ground_state": {"method": "r²SCAN+rVV10", "program": "our DFT code", "energy_above_hull_meV_per_atom": 368, "magnetic_order": "none"}, "notes_on_the_results": {"notes": ["The remaining notes are on the crystal's structure and ground state.", "Its volume ends 8% smaller than in the measured structure from which it began. The calculation leaves out thermal and zero-point expansion."]}, "run_times": {"this_property": ["Our DFT code, r²SCAN+rVV10 single point with Bader charges (50 atoms, 90 k-points): 20 s on 16 vCPUs (AMD EPYC)."]}}